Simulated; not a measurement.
{"formula": "Tl3SbS4", "space_group": "P-1", "property": "dielectric response", "method": {"name": "r²SCAN perturbation theory for the field, and r²SCAN+rVV10 finite displacements for the vibrations, at 0 K", "program": "dft", "known_error": "In our tests against measurements, in r²SCAN, electronic permittivities of main-group and closed-shell compounds were typically 4% too high (65 crystals), and static ones from 20 to 40 were 16% off (20, mostly measured at room temperature)."}, "notes": ["The indices and the reflectance, at normal incidence, hold well below the gap and above the vibrations, and the polarisability is by Clausius and Mossotti's relation. A single permittivity is a mean over directions, and the single index and the reflectance follow from the mean electronic permittivity. The principal indices are listed lowest first, and the birefringence is their spread.", "Tensors have x along a and y in the plane of a and b, and a Born tensor is that of the atom at its site's listed position, with a row for each direction of the field. An element's sites are numbered in the structure's order.", "The listed frequencies are harmonic, at Γ and transverse, with each degenerate set given once. Stability away from Γ wasn't calculated.", "The values leave out spin–orbit coupling.", "The remaining notes are on the crystal's structure and ground state.", "A measured crystal that otherwise matches it is reported with a distortion to a lower symmetry, which the calculated one lacks.", "The gap in r²SCAN+rVV10 is typically 20 to 30% too narrow, by our tests."], "structure": {"cell": {"a": 6.261, "b": 6.353, "c": 11.623, "alpha": 94.55, "beta": 98.6, "gamma": 103.88}, "sites": [["Tl", "2i", 0.0409, 0.0566, 0.2875], ["Tl", "2i", 0.2281, 0.7766, 0.006], ["Tl", "2i", 0.291, 0.7611, 0.4867], ["Sb", "2i", 0.442, 0.4784, 0.7567], ["S", "2i", 0.1866, 0.5456, 0.2289], ["S", "2i", 0.2444, 0.3135, 0.5683], ["S", "2i", 0.2816, 0.2978, 0.9037], ["S", "2i", 0.4433, 0.8485, 0.7732]], "relaxed_in": "r²SCAN+rVV10", "starting_structure": "a measured one from the Crystallography Open Database"}, "values": {"static_permittivity": 22.5, "electronic_permittivity": 7.49, "ionic_permittivity": 15.0, "refractive_index": 2.74, "principal_refractive_indices": [2.689, 2.751, 2.768], "birefringence": 0.08, "reflectance_below_the_gap": 0.216, "electronic_polarisability_Å3_per_formula_unit": 36.0, "static_permittivity_tensor": [[23.8, 1.5, 1.4], [1.5, 23.6, 0.4], [1.4, 0.4, 20.2]], "electronic_permittivity_tensor": [[7.48, -0.03, 0.21], [-0.03, 7.56, 0.05], [0.21, 0.05, 7.42]], "born_charges_e": [{"site": "Tl1", "mean": 2.15, "tensor": [[2.44, 0.46, 0.19], [0.32, 2.68, 0.05], [0.21, 0.05, 1.34]]}, {"site": "Tl2", "mean": 2.14, "tensor": [[1.82, 0.05, 0.01], [0.09, 1.85, -0.09], [-0.16, -0.17, 2.76]]}, {"site": "Tl3", "mean": 2.04, "tensor": [[1.93, -0.24, -0.1], [-0.19, 1.89, 0], [0.09, -0.02, 2.29]]}, {"site": "Sb", "mean": 3.11, "tensor": [[2.98, -0.04, -0.05], [0.08, 3.19, -0.29], [0.09, 0.1, 3.14]]}, {"site": "S1", "mean": -2.36, "tensor": [[-2.34, -0.19, 0.11], [-0.02, -2.23, 0.21], [-0.01, 0.21, -2.51]]}, {"site": "S2", "mean": -2.45, "tensor": [[-2.39, -0.17, -0.27], [-0.18, -2.63, 0.08], [-0.33, 0.12, -2.33]]}, {"site": "S3", "mean": -2.29, "tensor": [[-2.23, -0.16, -0.02], [-0.17, -2.33, -0.02], [-0.1, -0.2, -2.3]]}, {"site": "S4", "mean": -2.34, "tensor": [[-2.23, 0.28, 0.14], [0.07, -2.41, 0.06], [0.21, -0.1, -2.39]]}], "infrared_active_frequencies_cm-1": [21, 29, 35, 38, 49, 62, 64, 67, 73, 102, 109, 123, 154, 158, 169, 170, 175, 339, 353, 363, 369], "permittivity_that_each_adds": [0.73, 0.82, 1.14, 0.08, 0.52, 0.28, 2.14, 2.86, 2.52, 0.04, 0.03, 0.07, 1.21, 0.92, 0.44, 0.59, 0.17, 0.1, 0.08, 0.14, 0.16], "other_optical_frequencies_cm-1": [23, 24, 32, 34, 38, 42, 43, 46, 53, 67, 76, 82, 98, 102, 143, 152, 161, 166, 180, 205, 341, 357, 362, 367], "highest_polar_longitudinal_frequency_cm-1": 382}, "ground_state": {"method": "r²SCAN+rVV10", "program": "dft", "energy_above_hull_meV_per_atom": 0, "magnetic_order": "none"}, "notes_on_the_results": {"notes": ["Of the 15.0 that the ions add to the mean permittivity, 2.86 comes from the vibration at 67 cm⁻¹ (kinetic energy 43% Tl, 31% Sb and 26% S), 2.52 from that at 73 cm⁻¹ (36% Tl, 35% Sb and 29% S) and 2.14 from that at 64 cm⁻¹ (40% Tl, 34% Sb and 25% S). The lowest vibration that adds 0.1 or more is at 21 cm⁻¹ (97% Tl), and adds 0.73. The polar vibrations' mean frequency, weighted by what each adds and taken over inverse squares, is 52 cm⁻¹.", "The lowest optical vibration's kinetic energy is 97% Tl, and the highest one's 77% S and 23% Sb.", "The structure's symmetry forbids piezoelectricity.", "The remaining notes are on the crystal's structure and ground state.", "The crystal's relaxation began in space group P1 with 16 atoms in the primitive cell, and ended within 0.03 Å of the higher symmetry of space group P-1."]}, "run_times": {"this_property": ["r²SCAN+rVV10 finite-difference Γ-point phonons with their ground state (16 atoms, 40 k-points): 7.8 min on 16 vCPUs (AMD EPYC).", "r²SCAN DFPT permittivity and Born charges with their ground state (16 atoms, 40 k-points, further k-points of its own for the field's response): 90 s on 16 vCPUs (AMD EPYC).", "Together these used 2.5 vCPU-hours."]}}